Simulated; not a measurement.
{"formula": "BaTiSeS2", "space_group": "C222_1", "property": "relaxed structure and formation energy", "method": {"name": "r²SCAN", "program": "our DFT code", "known_error": "On compounds other than oxides and halides in our tests, it missed measured formation enthalpies by 0.06 eV per atom and volumes by 1.6% on average. Its competing phases and elements may have used one too. Put on one zero, their energies agreed within 0.13 meV per atom in nine of ten, but about one magnetic run in fifty ended in another state."}, "notes": ["The hull is built from a list of measured and predicted phases of these elements, in the same method. Most of those were relaxed by a learned potential and then loosely by DFT, which in a few left the potential's cell as it was.", "In our tests the cohesive energies of 22 transition metals missed by 0.4 eV per atom on average, and a compound carries its elements' errors in proportion.", "Our list of phases has no other structure of this formula, so none was compared."], "caution": "Some of these results are doubtful; see the notes after them.", "structure": {"cell": {"a": 6.882, "b": 12.017, "c": 5.902}, "sites": [["Ba", "4b", 0, 0.1681, 0.25], ["Ti", "4a", 0.5408, 0, 0], ["Se", "4b", 0, 0.6745, 0.25], ["S", "8c", 0.2469, 0.4243, 0.261]], "relaxed_in": "r²SCAN", "before_relaxation": {"source": "a calculated one, made by putting other elements into a structure from the Materials Project or the Crystallography Open Database and relaxing it with the learned potential PET-OMat", "space_group": "C222_1", "cell": {"a": 6.917, "b": 12.15, "c": 5.882}, "sites": [["Ba", "4b", 0, 0.1672, 0.25], ["Ti", "4a", 0.5379, 0, 0], ["Se", "4b", 0, 0.6757, 0.25], ["S", "8c", 0.2471, 0.425, 0.2616]]}}, "values": {"formation_energy_eV_per_atom": -1.882, "energy_above_hull_meV_per_atom": 9, "cohesive_energy_eV_per_atom": 4.91, "band_gap_eV": 0.0, "states_at_fermi_level_per_eV_per_atom": 0.012, "unenhanced_sommerfeld_coefficient_mJ_per_K2_per_mol_of_atoms": 0.03, "density_g_per_cm3": 4.47, "volume_Å3_per_atom": 24.41, "magnetic_order": "none", "dimensions_of_bonding": 3, "is_polar": false, "nearest_neighbours_Å": {"Ti–S": 2.28, "Ti–Se": 2.58, "Ba–S": 3.41}, "neighbours": {"Ba": "8 S at 3.41 to 3.66 Å and 4 Se (2 at 3.44 and 2 at 3.51 Å) [BaS₈Se₄ anticuboctahedron]", "Ti": "4 S (2 at 2.28 and 2 at 2.60 Å, the nearest two 103° apart), 2 Se at 2.58 Å and 2 Ti at 3.00 Å [TiS₄Se₂ octahedron, uneven bonds, angles 81 to 103°]", "Se": "2 Ti at 2.58 Å (71° apart) and 4 Ba (2 at 3.44 and 2 at 3.51 Å)", "S": "2 Ti at 2.28 and 2.60 Å (76° apart) and 4 Ba at 3.41 to 3.66 Å"}, "lowest_mixture_of_other_formulas": [{"formula": "BaTiS3", "space_group": "Cc", "share_of_atoms": 0.6, "formation_energy_eV_per_atom": -1.951, "structure_is_from": "Alexandria"}, {"formula": "Ba2TiSe4", "space_group": "P2_1/m", "share_of_atoms": 0.28, "formation_energy_eV_per_atom": -1.972, "structure_is_from": "Alexandria"}, {"formula": "TiSeS", "space_group": "P3m1", "share_of_atoms": 0.12, "formation_energy_eV_per_atom": -1.402, "structure_is_from": "the Materials Project"}], "energy_above_that_mixture_meV_per_atom": 9}, "repeats": [{"of": "relaxation and ground state", "report": ["VASP relaxed BaTiSeS₂ again in r²SCAN, from our DFT code's structure but with its own starting spins, with VASP's own PAW files and energies of the elements. Our DFT code's values are in brackets.", "It has space group C222_1, with a = 6.883 Å (6.882 Å), b = 12.017 Å (12.017 Å), c = 5.901 Å (5.902 Å), and no atom shifted by more than 0.002 Å within the cell.", "Formation energy: −1.885 eV per atom (−1.882).", "Volume: 24.40 Å³ per atom (24.41).", "Gap: 0.00 eV (0.00)."], "run_times": {"this_calculation": ["The learned potential PET-OMat, finite-difference Hessian to precondition DFT's relaxation (10 atoms): 8 s on 4 vCPUs (Intel Xeon)."]}}], "notes_on_the_results": {"notes": ["DFT reaches this structure both by itself and after a learned potential has taken the relaxation's first steps. No distortion of lower symmetry was looked for, except any that an order of spins or orbitals brings, so the crystal may be unstable against one.", "The states at the Fermi level are averaged over about 0.1 eV. The mesh of k-points doesn't resolve so few, so they and the Sommerfeld coefficient are only rough.", "The formation energy is relative to bcc Ba, ω-Ti (lower in r²SCAN than its usual form), trigonal Se and orthorhombic S₈.", "No lower state came from starting with parallel spins.", "Any gap is under 0.05 eV, as the valence and conduction bands touch or nearly do. They are at most 0.03 eV apart.", "Its bands, in r²SCAN, touch or overlap only slightly, and that functional can close a real gap."]}, "run_times": {"relaxation_and_ground_state": ["Our DFT code, r²SCAN single point, 6 runs (10 atoms): from 12 s (120 k-points, light settings) to 28 s (360 k-points) on 4 vCPUs (AMD EPYC), summing to 1.9 min.", "Our DFT code, r²SCAN relaxation (10 atoms, 160 k-points, 9 steps): 24 s on 16 vCPUs (AMD EPYC).", "Our DFT code, r²SCAN relaxation (10 atoms, 72 k-points, 5 steps): 23 s on 4 vCPUs (AMD EPYC).", "Our DFT code, r²SCAN single point with band energies, 2 runs (10 atoms, 200 k-points): 20 s (bands at 172 k-points) and 36 s (bands at 542 k-points) on 16 vCPUs (AMD EPYC).", "Our DFT code, r²SCAN single point with band energies (10 atoms, 200 k-points, bands at 4 k-points): 21 s on 4 vCPUs (AMD EPYC).", "Together these used 32 vCPU-minutes."]}}